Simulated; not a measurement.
{"formula": "ZrRh2Au", "space_group": "P4/mmm", "property": "Bader charges", "method": {"name": "r²SCAN, with Bader's analysis of the density", "program": "our DFT code", "known_error": "In our tests on over 100 crystals, our DFT code's and VASP's mean charges of an element differed by 0.01 e in the median, and by about 0.3 e at most, in perchlorates, where our DFT code's match a calculation with all the electrons."}, "notes": ["A Bader charge is not an oxidation state: in a salt it's usually smaller, and in an alloy it also counts how the atoms share the space.", "Our own script averages the atoms' charges, and gives any maximum of the density on a bond between two like atoms of a non-metal or metalloid to those atoms.", "Electrons between the atoms, as in an electride, count as an atom's unless the density has a maximum there.", "The values leave out spin–orbit coupling."], "caution": "The crystal's structure or ground state is in some doubt; see the notes after the results.", "values": {"mean_charges_e": {"Zr": 1.8, "Rh": -0.53, "Au": -0.74}, "mean_basin_volumes_Å3": {"Zr": 12.1, "Rh": 16.7, "Au": 18.5}}, "structure": {"cell": {"a": 4.094, "c": 3.814}, "sites": [["Zr", "1a", 0, 0, 0], ["Rh", "2e", 0, 0.5, 0.5], ["Au", "1c", 0.5, 0.5, 0]], "relaxed_in": "r²SCAN", "starting_structure": "a calculated one from the Alexandria database"}, "ground_state": {"method": "r²SCAN", "program": "our DFT code", "energy_above_hull_meV_per_atom": 0, "magnetic_order": "ferromagnetic", "kind_of_order_is_decided_in_this_method": false}, "notes_on_the_results": {"notes": ["The remaining notes are on the crystal's structure and ground state.", "The magnetic order is undecided, since the lowest states are too close to rank with confidence. DFT often gives a metal weak moments that the real one lacks, so this one's may not be real."]}, "run_times": {"this_property": ["Our DFT code, r²SCAN single point with Bader charges (4 atoms, 3,072 k-points, spin-polarised): 62 s on 4 vCPUs (AMD EPYC)."]}}